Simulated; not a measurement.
{"property": "XPS core-level shifts at a defect", "host": "β-Si₃N₄", "formula": "Si3N4", "space_group": "P6_3/m", "defect": "Ge on a site of N", "symbol": "Ge_N(+1)", "charge": 1, "series": ["Core-level shifts of Ge in β-Si₃N₄", "Core-level shifts of the host's atoms around a guest on a site of N in β-Si₃N₄"], "method": "Every value is calculated by DFT, and not measured, in the plane-wave PAW program VASP 6.6.1. The cell has 168 sites, on a lattice from r²SCAN in our DFT code, with one mean-value k-point, a cutoff of 410 eV, a finer grid for the density than usual and the PAW files Ge_d_GW, N and Si_GW. The start is the lowest state of this charge in an earlier search of many sites, shapes and spins, in r²SCAN and HSE06. Its relaxation is in the meta-GGA r²SCAN, as a closed shell. That state's bonds, charges and core levels are used to choose at most three atoms, within 5.5 Å of the defect. On that structure, r²SCAN, the screened hybrid HSE06 and the GGA PBEsol give each one's binding energy as the difference of two total energies (ΔSCF), without and with a whole core hole. Its electron leaves the cell, the valence electrons relax, and the atoms and the other core electrons are held. The hole has no spin, and there is no spin–orbit coupling. Such an energy holds a constant of the PAW file, so only its shift is given, from a reference in the same supercell. Our own code aligns each cell with the perfect one by its far atoms' core levels, and takes out the potential of a charged defect's images, as Kumagai and Oba's point charges (Phys. Rev. B 89, 195205) in the crystal's calculated static permittivity. Bader charges are from critic2, with the smooth valence density summed in the whole density's basins, so they can differ from all-electron ones. The warm-ups start from neutral atoms' density, which in a charged cell draws a harmless warning from VASP's mixer (BRMIX).", "definitions": "A positive shift is to a higher binding energy. It's that between two peaks of one sample, with one Fermi level, in the limit of few defects. A defect that moves the Fermi level also moves all the peaks together, which isn't counted. A charged defect's own potential is counted, with no screening by free carriers or by a nearby defect of the other sign. The initial-state part is from the Kohn–Sham core level in the ground state, and the screening part is the rest, which is negative where the electrons screen the hole better than at the reference. The final state is the one that an SCF with a closed shell reached, and there are no satellites, widths or intensities. Few atoms lie beside a dilute defect, so a shift doesn't show that its peak could be seen. A small v is a vacancy.", "lab_check": "This method missed its lab check, whose mark was a mean miss of 25%. On 36 shifts of a host's atom with one or two known bonds changed, r²SCAN's mean miss was 0.63 eV, or 56% of the measured shifts' mean size (59% in HSE06 and 52% in PBEsol). Of the 34 that were measured at 0.3 eV or more, it gave 33 the right sign and 1 almost no shift, but it gave the smaller shift of Si–H in silicon the wrong sign. All are lines of O, C, Si, Ge or As, so no metal's line was checked, and none was measured at a lone defect in a bulk crystal. They are of the same bond at a surface, at an interface or in a film, where its strain, screening and charge differ. Our shift was too large in 13 of the 14 where our defect was charged (mostly O–H), and too small in 15 of the 22 where it was neutral. On 6 shifts between two forms of a guest, mostly in heavily doped or implanted samples, r²SCAN's mean miss was 2.55 eV (89%), with every sign right. Most of that miss is from two shifts in SiO₂ between forms of opposite charge, which it made about 2.5 times too large.", "known_error": "In our tests in r²SCAN, a cell about twice as large moved 35 shifts at 16 charged defects by a mean 0.02 eV (1.5% of their mean size) and at most 0.08, and 12 shifts at 6 neutral ones by a mean 0.04 eV (6%) and at most 0.15, at a deep defect in silicon. A cutoff of 600 eV with harder PAW files for the light elements moved 20 shifts by a mean 0.01 eV (0.7%). Like atoms' core levels in the perfect cells differ by up to 0.04 eV, and mostly by under 0.01, so a shift of under 0.1 eV means little. Searching 47 defects again, with three times the random moves, found a state that was over 0.1 eV lower at 5 of their 154 stable charges (3%), all in oxides.", "notes": ["In our tests on a few gas molecules, the frozen core of this PAW file for Si made Si 2p shifts about 10% larger than all-electron ΔSCF's in PySCF with bonds to F or Cl, and about 20% with bonds to O."], "lines": [{"line": "Ge 2p", "atom": "Ge1", "which": "the defect's own Ge", "neighbours_in_r²SCAN": "1 N at 2.16 Å and 3 Si at 2.19 Å", "Bader_charge_in_r²SCAN_e": -1.09, "against": "the line of Ge_Si(0) in the same crystal", "shift_eV": {"r²SCAN": -1.66, "HSE06": -1.63, "PBEsol": -1.55}, "agreement_between_methods": "The three methods agree on the sign. They span 0.11 eV, or 7% of their mean size.", "parts_in_r²SCAN_eV": {"initial_state": -0.96, "screening": -0.7}, "alignment_and_images_included_in_r²SCAN_eV": 0.5, "reference_sites_in_r²SCAN": [{"neighbours": "4 N at 1.82 Å", "Bader_charge_e": 2.19}]}, {"line": "Si 2p", "atom": "Si5", "which": "the Si whose bonds the defect changes most, or one of several such, which is on or near a site of its own, 2.2 Å from the nearest part of the defect", "neighbours_in_r²SCAN": "3 N at 1.70 to 1.72 Å and 1 Ge at 2.19 Å", "Bader_charge_in_r²SCAN_e": 2.89, "against": "the line of Si in the perfect crystal", "shift_eV": {"r²SCAN": -0.28, "HSE06": -0.25, "PBEsol": -0.21}, "agreement_between_methods": "The three methods agree on the sign. They span 0.07 eV, or 28% of their mean size.", "parts_in_r²SCAN_eV": {"initial_state": 0.01, "screening": -0.29}, "alignment_and_images_included_in_r²SCAN_eV": 0.48, "reference_sites_in_r²SCAN": [{"neighbours": "4 N at 1.73 to 1.74 Å", "Bader_charge_e": 3.11}]}, {"line": "N 1s", "atom": "N2", "which": "the N whose bonds the defect changes most, or one of several such, which is on or near a site of its own, 2.2 Å from the nearest part of the defect", "neighbours_in_r²SCAN": "3 Si at 1.85 Å and 1 Ge at 2.16 Å", "Bader_charge_in_r²SCAN_e": -2.18, "against": "the line of N on the same kind of site in the perfect crystal", "shift_eV": {"r²SCAN": 1.79, "HSE06": 1.85, "PBEsol": 1.73}, "shift_from_the_mean_line_of_all_its_sites_eV": {"r²SCAN": 1.48, "HSE06": 1.55, "PBEsol": 1.44}, "agreement_between_methods": "The three methods agree on the sign. They span 0.12 eV, or 7% of their mean size.", "parts_in_r²SCAN_eV": {"initial_state": 2.39, "screening": -0.6}, "alignment_and_images_included_in_r²SCAN_eV": 0.48, "reference_sites_in_r²SCAN": [{"share": 0.75, "neighbours": "3 Si at 1.73 to 1.74 Å", "Bader_charge_e": -2.33, "shift_from_the_mean_eV": 0.1}, {"is_this_atom's": true, "share": 0.25, "neighbours": "3 Si at 1.73 Å", "Bader_charge_e": -2.33, "shift_from_the_mean_eV": -0.3}]}], "structure_in_r²SCAN": {"shape": "One Ge lies 0.39 Å from a 3-fold site of N, with 1 N at 2.16 Å and 3 Si at 2.19 Å. The site of N that holds Ge is of kind 2 of 2, which has 3 Si at 1.73 Å in the perfect crystal.", "largest_force_eV_per_Å": 0.02, "triplet_above_the_closed_shell_at_this_structure_and_k_point_eV": 3.34, "nearest_and_most_shifted_atoms": {"columns": "atom, x, y and z (Å from the defect's middle), Bader charge (e), and initial-state shift (eV; Ge 2p, N 1s and Si 2p) from its own site in the perfect crystal, or for one of the defect's own atoms from its reference", "rows": ["Ge1 0.000 0.000 0.000 -1.09 -0.96", "N2 0.000 0.000 -2.158 -2.18 +2.39", "Si3 1.761 -1.253 0.373 +2.89 +0.01", "Si4 0.205 2.152 0.375 +2.89 +0.01", "Si5 -1.965 -0.899 0.374 +2.89 +0.01", "N6 1.010 2.498 -1.106 -2.33 +0.48", "N7 -2.669 -0.375 -1.106 -2.33 +0.48", "N8 1.660 -2.123 -1.107 -2.33 +0.48", "N9 -1.428 2.642 0.405 -2.34 +0.33", "N10 -1.573 -2.558 0.405 -2.34 +0.33", "N11 3.002 -0.084 0.404 -2.34 +0.33", "Si12 -1.669 -0.725 -2.465 +3.09 +0.93", "Si13 0.207 1.808 -2.466 +3.09 +0.93", "Si14 1.463 -1.083 -2.466 +3.09 +0.93", "N15 0.001 0.000 3.107 -2.30 +1.05", "N16 1.557 -2.071 1.862 -2.33 +0.58", "Si17 -1.611 -0.698 3.260 +3.10 +0.64", "Si18 1.411 -1.047 3.259 +3.10 +0.65", "Si19 0.201 1.745 3.260 +3.10 +0.64"]}, "references": {"Ge_Si(0)": "One Ge lies on a 4-fold site of Si, with 4 N at 1.82 Å."}, "primitive_cell_Å": ["0.0000 0.0000 -2.9061", "3.8027 -6.5865 0.0000", "-7.6055 0.0000 0.0000"], "supercell_matrix": [[0, 2, 1], [0, 1, -1], [-4, -1, 0]], "nearest_image_Å": 13.2}, "run_times": ["r²SCAN relaxation in VASP, with core levels and a triplet's single point, 2 runs (168 atoms): 635 to 924 s each on 16 vCPUs (AMD EPYC).", "r²SCAN relaxation of the perfect cell in VASP, with core levels (168 atoms): 312 s on 16 vCPUs (AMD EPYC).", "r²SCAN single point in VASP, and its Bader charges in critic2, 3 runs (168 atoms): 357 to 428 s each on 16 vCPUs (AMD EPYC, Intel Xeon).", "r²SCAN single points without a core hole and with each, in VASP, from a semilocal warm-up, 4 runs (168 atoms): 261 to 626 s each on 16 vCPUs (AMD EPYC, Intel Xeon).", "HSE06 single point without a core hole, in VASP, from a semilocal warm-up, 3 runs (168 atoms): 697 to 884 s each on 16 vCPUs (AMD EPYC, Intel Xeon).", "HSE06 single point with a core hole, in VASP, from a semilocal warm-up, 7 runs (168 atoms): 630 to 1,192 s each on 16 vCPUs (AMD EPYC, Intel Xeon).", "PBEsol single points without a core hole and with each, in VASP, from a semilocal warm-up, 4 runs (168 atoms): 326 to 483 s each on 16 vCPUs (AMD EPYC).", "PBEsol single point without a core hole, in VASP, from a semilocal warm-up (168 atoms): 283 s on 16 vCPUs (AMD EPYC)."]}